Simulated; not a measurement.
{"formula": "Pb3Te2I2", "space_group": "C2/m", "property": "electric field gradients and quadrupole couplings", "method": {"name": "r²SCAN+rVV10", "program": "dft", "known_error": "In our tests on 74 crystals, 83 quadrupole couplings of various elements lay typically 10% from the measured ones, and within 25% four times in five, though small ones can be far off."}, "notes": ["The gradients are for atoms at rest. Vzz is the tensor's principal value of largest size. A coupling is the size of eQVzz/h, for the isotope's tabulated quadrupole moment Q (Stone, IAEA, INDC(NDS)-0833, 2021). A site's number counts its element's sites in the structure's order.", "Spin–orbit coupling is left out, which can move the gradients at and beside Pb, Te and I. In our tests it moved some heavy elements' by next to nothing, and Bi's in Bi₂Se₃ by over half.", "We haven't compared a gradient at Pb1 and Pb2 with measurement, so the known error doesn't cover it.", "The remaining notes are on the crystal's structure and ground state.", "Without spin–orbit coupling, the gap in r²SCAN+rVV10 of a compound of Pb, Bi or Po can be far wider than the real one, as it is in PbTe and Bi₂Te₃.", "With spin–orbit coupling a gap in r²SCAN+rVV10 is usually too narrow, so it needn't be nearer the real one than the gap without."], "values": {"sites": {"Pb1": {"Vzz_1e21_V_per_m2": 18.1, "asymmetry": 0.0}, "Pb2": {"Vzz_1e21_V_per_m2": -13.8, "asymmetry": 0.15}, "Te": {"Vzz_1e21_V_per_m2": -7.73, "asymmetry": 0.13}, "I": {"Vzz_1e21_V_per_m2": 12.1, "asymmetry": 0.29, "Vzz_axis": "towards a neighbouring Pb", "isotope": "127I", "quadrupole_coupling_size_MHz": 202, "highest_NQR_line_MHz": 59.6}}}, "structure": {"cell": {"a": 15.104, "b": 4.577, "c": 7.922, "beta": 98.75}, "sites": [["Pb", "2a", 0, 0, 0], ["Pb", "4i", 0.2554, 0, 0.7725], ["Te", "4i", 0.374, 0, 0.1263], ["I", "4i", 0.1162, 0, 0.3774]], "relaxed_in": "r²SCAN+rVV10", "starting_structure": "a calculated one from the Alexandria database"}, "ground_state": {"method": "r²SCAN+rVV10", "program": "dft", "energy_above_hull_meV_per_atom": 27, "magnetic_order": "none"}, "notes_on_the_results": {"notes": ["By Löwdin's projections, I's p orbital along the axis of Vzz holds 1.69 electrons, and the two across it 1.79 each on average. These counts move charge from anions to cations, so they compare only between sites with like neighbours, and to about 0.03 electron. In our tests an imbalance of under 0.2 electron followed the gradient poorly."]}, "run_times": {"this_property": ["r²SCAN+rVV10 single point with electric field gradients (7 atoms, 128 k-points): 30 s on 4 vCPUs (Intel Xeon).", "r²SCAN+rVV10 single point (7 atoms, 128 k-points): 43 s on 4 vCPUs (Intel Xeon).", "Together these used 4.9 vCPU-minutes."]}}